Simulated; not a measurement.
{"formula": "CuRhO3", "space_group": "Cmmm", "property": "magnetic ground state among collinear orders", "method": {"name": "r²SCAN+U (U = 3 eV on Cu)", "program": "dft", "known_error": "It can choose the wrong order, or give one to a crystal that really has none, and on three antiferromagnets of divalent Cu in our tests, r²SCAN with a U made the strongest coupling 1.3 to 1.9 times the measured one. Its competing phases and elements may have used any of our builds. Put on one zero, their energies agreed within 0.13 meV per atom in nine of ten, but about one magnetic run in fifty ended in another state."}, "notes": ["The moments are spins alone, and a site's is that within a sphere whose radius is about 0.4 of its atom's shortest bond.", "A label such as Cu1 counts that element's sites, in the structure's order.", "The polarisation is averaged over about 0.1 eV."], "caution": "Some of these results are doubtful; see the notes after them.", "structure": {"cell": {"a": 7.063, "b": 9.673, "c": 3.053}, "sites": [["Cu", "2a", 0, 0, 0], ["Cu", "2b", 0.5, 0, 0], ["Rh", "4f", 0.25, 0.25, 0.5], ["O", "4j", 0, 0.1423, 0.5], ["O", "8p", 0.1889, 0.3697, 0]], "relaxed_in": "r²SCAN+U (U = 3 eV on Cu)", "starting_structure": "a calculated one from the Alexandria database"}, "values": {"magnetic_order": "ferrimagnetic", "kind_of_order_is_decided_in_this_method": false, "net_moment_μB_per_formula_unit": 0.0, "site_moments_μB": {"Cu1": 0.64, "Cu2": 0.22, "Rh": -0.27, "O1": 0.08, "O2": -0.08}, "spin_polarisation_at_fermi_level_percent": 100, "whole_band_gap_of_the_insulating_spin_eV": 0.83, "list_of_orders": [{"order": "the ground state's order (spins opposed in none of the Cu1–Cu1 pairs at 3.05 Å, all of the Cu1–Rh pairs at 3.36 Å, all of the Cu2–Rh pairs at 3.36 Å and none of the Rh–Rh pairs at 4.83 Å)", "energy_meV_per_magnetic_atom": -3.6}, {"order": "parallel spins", "energy_meV_per_magnetic_atom": 0}, {"order": "parallel spins (0.6 μB on only half of the Cu)", "energy_meV_per_magnetic_atom": 29}, {"order": "spins opposed in all of the Cu1–Cu1 pairs at 3.05 Å (0.6 μB on only half of the Cu and no moment on Rh)", "energy_meV_per_magnetic_atom": 56}]}, "ground_state": {"method": "r²SCAN+U", "program": "dft", "energy_above_hull_meV_per_atom": 70}, "notes_on_the_results": {"notes": ["Another order lies about as low in the rougher runs, and the net moment is small, so the kind of order isn't decided.", "By their coarse meshes of k-points, the list's energies can be several meV off.", "This is the lowest state found from 20 collinear starts. The list's distances and energies, per magnetic atom, are from rougher runs with fewer k-points, on the structure relaxed from parallel spins. With the two compared states relaxed and with the full k-points, this state lies 7.6 meV per magnetic atom below parallel spins. The list leaves out further states, from +29 up. The atoms that count as magnetic here are half of the Cu.", "The electrons with a U may settle in several states, and this is the lowest that a search found in this cell.", "It is a half-metal, with its gap in the spin of the negative moments.", "The crystal comes out as a metal with its U, which suits insulators: a U favours moments, and an order of charges or orbitals that would open a gap can be missed."]}}